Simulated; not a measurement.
{"material": "amorphous Hf₈₃Lu₁₂Al₅ oxynitride with 50% N", "nominal_atomic_percent": {"Al": 1.97, "Hf": 32.78, "Lu": 4.74, "N": 30.25, "O": 30.25}, "how_its_cells_were_made": "The learned potential PET-MAD-S 1.6 cooled 6 melts of about 102 atoms (starting temperature 4400 to 4500 K) at 97 to 99 K/ps, with its pressure corrected to DFT's, to 45% of their starting temperature, and then to 300 K in a few ps. VASP, in r²SCAN+rVV10 without spin, then relaxed each glass's atoms and volume at 0 K. Springs kept the hot anions from pairing. So fast a quench leaves more disorder than a real glass has, and the composition may really crystallise or unmix.", "cell": "Number 6 of 6. One cell's values scatter about the glass's.", "atoms_in_the_cell": {"Al": 2, "Hf": 33, "Lu": 5, "N": 31, "O": 30}, "structure": {"method": "A learned potential's quench, last relaxed in r²SCAN+rVV10 by our DFT code.", "cubic_cell_side_angstrom": 10.888, "positions_angstrom": {"Al": [[5.64, 10.22, 5.86], [2.01, 9.77, 9.41]], "Hf": [[1.95, 3.24, 5.58], [1.65, 3.87, 9.22], [3.89, 6.5, 2.48], [4.2, 6.54, 6.03], [9.17, 4.04, 4.17], [4.13, 3.53, 0.46], [7.24, 8.25, 10.66], [5.32, 3.53, 3.77], [9.34, 10.04, 1.3], [1.18, 1.04, 10.85], [4.04, 0.61, 3.72], [6.01, 0.87, 0.75], [6.84, 3.24, 9.43], [7.3, 10.76, 8.94], [10.49, 1.32, 6.82], [8.99, 2.18, 0.7], [7.18, 7.51, 7.02], [9.48, 6.96, 1.78], [4.31, 1.56, 8.23], [4.42, 6.22, 9.56], [9.43, 4.93, 10.03], [1.97, 10.01, 5.5], [0.29, 1.21, 3.58], [4.2, 9.02, 0.37], [10.08, 9.53, 8.5], [1.26, 6.36, 4.4], [6.52, 9.27, 3.07], [4.27, 9.3, 7.86], [7.03, 6.37, 4.16], [1.54, 7.07, 7.83], [1.55, 9.37, 2.15], [6.68, 5.42, 0.87], [6.85, 4.32, 6.53]], "Lu": [[9.89, 8.57, 5.11], [8.03, 1.12, 4.02], [10.12, 5.02, 6.97], [1.35, 6.99, 0.03], [0.94, 3.91, 1.72]], "N": [[3.48, 8.23, 9.47], [2.8, 7.92, 1.55], [7.22, 3.19, 4.46], [2.87, 5.26, 10.48], [7.84, 0.75, 1.85], [3.04, 10.83, 8.31], [5.44, 7.22, 0.43], [9.76, 2.12, 5.1], [5.48, 8.3, 6.22], [2.19, 2.8, 0.17], [0.78, 8.4, 9.17], [5.03, 4.74, 2.09], [8.0, 8.55, 1.84], [3.89, 10.52, 5.48], [6.33, 10.84, 4.35], [5.48, 5.23, 5.02], [10.79, 8.49, 1.34], [7.6, 1.46, 10.16], [8.0, 3.89, 0.29], [5.73, 0.01, 7.58], [5.91, 10.05, 10.58], [0.39, 5.53, 8.86], [8.34, 4.33, 8.27], [2.07, 0.03, 3.48], [5.56, 4.64, 10.22], [2.35, 10.3, 0.32], [8.33, 6.53, 10.81], [4.95, 2.02, 10.14], [8.81, 9.66, 10.15], [8.3, 5.59, 5.65], [10.78, 0.8, 1.47]], "O": [[9.75, 10.46, 3.78], [2.72, 8.34, 6.67], [0.46, 0.25, 9.14], [6.7, 8.45, 8.68], [0.42, 3.14, 7.35], [3.27, 7.08, 4.3], [10.74, 5.6, 0.82], [10.2, 6.69, 3.65], [1.33, 1.18, 5.7], [0.08, 10.04, 6.54], [10.58, 3.08, 10.39], [4.85, 2.05, 2.17], [5.96, 5.94, 7.55], [9.83, 3.17, 2.47], [0.15, 4.54, 5.0], [4.89, 10.21, 2.15], [5.59, 7.51, 3.21], [9.03, 8.31, 7.22], [2.02, 5.48, 2.68], [0.32, 6.91, 6.27], [2.51, 5.14, 5.64], [3.85, 2.52, 4.75], [8.0, 5.51, 2.66], [8.91, 0.34, 7.73], [3.33, 6.04, 7.83], [1.1, 8.53, 4.23], [5.94, 2.86, 7.58], [7.73, 8.21, 4.7], [2.91, 3.03, 7.79], [1.47, 2.85, 3.55]]}}, "density": {"method": "The volume that VASP's r²SCAN+rVV10 gave after the learned potential's quench.", "known_error": "It was 4% from the measured density (root mean square) in 45 oxide glasses and dense films.", "g_per_cm3": 9.95}, "thermal_conductivity": {"method": "Calculated by the harmonic theory of Allen and Feldman, in r²SCAN+rVV10 without spin, by our plane-wave PAW DFT code. That relaxed the cell's atoms again at its volume, to 0.003 eV/Å, and found its force constants by perturbation theory, at 500 eV and Γ. They were interpolated to 4×4×4 wavevectors, with the long-ranged forces of the Born charges. A mode's diffusivity sums its couplings to the others by the heat flux, and we gave that sum's delta function a Gaussian's standard deviation of 1.1 meV, which is four spacings of the lower half of the modes. The modes have Bose–Einstein statistics, and the structure is frozen at every temperature. Anharmonicity, the long free paths of sound waves, any electrons' heat and a film's interfaces are left out.", "known_error": "It usually reads low, and it failed its check on films. For about 55 bulk oxide glasses at room temperature, it gave a median 0.8 of the measured value, and 0.65 to 1.1 for eight in ten. About a quarter of those were measured as diffusivities, which we multiplied by our own heat capacities. For 19 oxide and nitride films the median was 0.8 too, but that range was 0.5 to 1.6, and it predicted the changes between one laboratory's films no better than assuming none. In–Zn and In–Ga–Zn oxides read 0.45 to 0.75, and no oxide of Hf or Zr could be checked. Other temperatures are nearly unchecked, and the cold values can be much lower still, as Si₃N₄'s was at 100 K.", "at_300_k_w_per_m_k": 0.813, "along_x_y_and_z_at_300_k_w_per_m_k": [0.839, 0.869, 0.731], "by_temperature_w_per_m_k": {"100 K": 0.412, "150 K": 0.557, "200 K": 0.669, "250 K": 0.753, "300 K": 0.813, "400 K": 0.889, "500 K": 0.932, "600 K": 0.958}}, "dielectric_response": {"method": "Perturbation theory in r²SCAN+rVV10 by our DFT code, on a shifted 2×2×2 mesh, with the ions' part from the harmonic modes at Γ. One soft mode can dominate that part in a cell.", "known_error": "These weren't themselves checked against measurements. In 356 oxide cells both constants were a median 2% above those of a method in VASP, whose static constant erred by about 25% against measured oxides. That one was 1.6 to 1.8 times too high for five of nine films with much La or Zr, and only 0.4 to 0.6 of the four highest measured constants, those of Nb₂O₅, SrTa₂O₆, LaLuO₃ and a bismuth borate.", "electronic_dielectric_constant": 5.93, "static_dielectric_constant": 28.2, "mean_born_charges_e": {"Al": 2.73, "Hf": 4.89, "Lu": 3.7, "N": -3.33, "O": -2.74}}, "run_times": ["r²SCAN+rVV10 relaxation, perturbation theory with a field and Allen–Feldman sums in our DFT code (101 atoms): 1,005 s on 16 vCPUs (AMD EPYC)."]}